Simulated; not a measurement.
{"formula": "CdCr2Se4", "space_group": "Fd-3m", "property": "relaxed structure and ground state", "method": {"name": "r²SCAN+D4", "program": "dft", "in_general": "The crystal is relaxed with density functional theory in a plane-wave PAW code, using r²SCAN+D4, with spin. That is r²SCAN, a meta-GGA functional, with the D4 correction for dispersion forces. DFT starts from a learned potential's guess (PET-MAD or PET-OMat) where that lies near the starting structure, and from the starting structure too where the guess goes far. A few collinear magnetic orders are tried wherever a moment survives, and the relaxation keeps the starting symmetry unless such an order lowers it. All this is at 0 K, for perfectly ordered crystals, without zero-point energy, spin–orbit coupling or a Hubbard U. D4 adds an attraction between pairs of atoms, whose strength goes by their elements, their numbers of neighbours and their estimated charges, and a term for triples. For many elements the pairs' strength can change abruptly with the number of neighbours, which put steps of up to 40 meV per atom in the energies of their measured crystals as we scaled the cells. Such steps turned up with Be, Na, Mg, K, Ca, Cr, Mn, Fe, Co, Ni, Rb, Sr, Tc, Ru, Pd, In, Sn, Cs, Ba, Eu, Re, Os, Tl and Pb, though seldom with some of them. Smaller ones, of up to about 7 meV per atom, also turned up with some of the other elements, most often Mo and W."}, "notes": ["The dispersion term of r²SCAN+D4 can change abruptly with an atom's number of neighbours. As we scaled measured crystals' cells, this put steps of up to 41 meV per atom in the energies of some with Cr. We didn't check this crystal or its elements' references for such a step. One could make its cell and energy wrong."], "structure": {"origin_choice": 2, "cell": {"a": 10.764}, "sites": [["Cd", "8a", 0.125, 0.125, 0.125], ["Cr", "16d", 0.5, 0.5, 0.5], ["Se", "32e", 0.2645, 0.2645, 0.2645]], "relaxed_in": "r²SCAN+D4", "starting_structure": "a measured one from the Crystallography Open Database", "before_relaxation": {"space_group": "Fd-3m", "origin_choice": 2, "cell": {"a": 10.74}, "sites": [["Cd", "8a", 0.125, 0.125, 0.125], ["Cr", "16d", 0.5, 0.5, 0.5], ["Se", "32e", 0.2644, 0.2644, 0.2644]]}}, "values": {"volume_Å3_per_atom": 22.27, "density_g_per_cm3": 5.67, "formation_energy_eV_per_atom": -0.856, "band_gap_eV": 0.91, "least_direct_gap_eV": 1.05, "magnetic_order": "ferromagnetic", "net_spin_moment_μB_per_formula_unit": 6.0, "largest_atomic_spin_moment_μB": 2.94}, "measured": ["Measured at an unlisted temperature: a = 10.740 Å (Raccah et al., Journal of Applied Physics, 1966; COD 9012053). The relaxed volume is 0.7% larger. In the measured cell, the relaxed fractional coordinates put every atom within 0.01 Å of its measured place."], "notes_on_the_results": {"notes": ["Relaxed CdCr₂Se₄: space group Fd-3m, 14 atoms in the primitive cell, 22.27 Å³ per atom, 5.67 g/cm³", "Neighbours: Cd has 4 Se at 2.60 Å [CdSe₄ tetrahedron]. Cr has 6 Se at 2.54 Å [CrSe₆ octahedron, angles 83 to 97°]. Se has 3 Cr at 2.54 Å and 1 Cd at 2.60 Å. The shortest Cr–Cr distance is 3.81 Å.", "Formation energy: −0.856 eV per atom, from hcp Cd (space group P6_3/mmc), antiferromagnetic bcc Cr (space group Im-3m) and trigonal Se (space group P3_121).", "Magnetism: ferromagnetic, with a net moment of 6.00 μB per formula unit (μ₀M = 0.449 T). The moments within atomic spheres, whose radii are about 0.4 of each atom's shortest bond and so grow with it, are Cr 2.94, Se −0.10 μB.", "This is the lowest state found from six collinear starts. On the structure relaxed from parallel spins, rougher runs with fewer k-points give the states these energies in meV per Cr, by the share of Cr–Cr pairs that are opposed: parallel, 0; 1/4 at 3.81 Å and half at 6.59 Å, +17.2; 1/3 at 3.81 Å and 2/3 at 6.59 Å, +22; 2/3 at 3.81 Å and 1/3 at 6.59 Å, +51. With each relaxed and with the full k-points, the best other state lies 16.8 meV per Cr higher. The list leaves out further states, from +59 up.", "Band gap (r²SCAN+D4): 0.91 eV, indirect, from Γ to a point near k = (0.86, 0, 0). Both edges belong to the majority spin. The least direct gap within one spin is 1.05 eV, at Γ. Here k is in the reciprocal axes of the conventional cell."]}, "run_times": {"this_calculation": ["r²SCAN+D4 single point, 8 runs: from 26 s (14 atoms, 4×4×4 k-mesh, light settings) to 1.8 min (28 atoms, 32 k-points, spin-polarised, light settings) on 4 vCPUs (Intel Xeon), summing to 9.9 min.", "r²SCAN+D4 single point, 2 runs (28 atoms, spin-polarised): 40 s (32 k-points, light settings) and 42 s (64 k-points) on 16 vCPUs (Intel Xeon).", "r²SCAN+D4 relaxation, 2 runs (spin-polarised): 32 s (14 atoms, 4×4×4 k-mesh, 5 steps) and 5.9 min (28 atoms, 64 k-points, 4 steps) on 16 vCPUs (Intel Xeon).", "r²SCAN+D4 single point with band energies (14 atoms, 128 k-points, bands at 32 k-points, spin-polarised): 48 s on 16 vCPUs (Intel Xeon).", "r²SCAN+D4 single point with band energies (14 atoms, 128 k-points, bands at 12 k-points, spin-polarised): 75 s on 4 vCPUs (Intel Xeon).", "Together these used 3.0 vCPU-hours."]}}